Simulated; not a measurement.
{"film": "amorphous In–Si–Zn oxide (In:Si:Zn = 3:1:2)", "defect": "an oxygen vacancy", "series": "Oxygen vacancies in amorphous In–Si–Zn oxide (In:Si:Zn = 3:1:2), from site to site", "method": "Plane-wave PAW DFT in our DFT code, at the one k-point (¼, ¼, ¼) and at the film's own fixed lattice. r²SCAN found the structures, with the middle of a smooth cutoff at 330 eV in the searches and then at 540 eV. HSE06, DD-PBE0 and HISS are single points at those structures, at 510 eV. DD-PBE0 has 1/ε∞ = 0.282 of exact exchange, by the film's calculated ε∞, and HISS is a double range-separated hybrid. An even number of electrons was relaxed without spin, and then tested for a lower magnetic state in r²SCAN, but in the hybrids only at saddles with a narrow gap. \"HSE06, relaxed\" is no single point, but has each structure converged again in HSE06. At each charge DFT relaxed starting structures about the site, and for a full shell that stayed there a learned potential proposed more. The lowest form at the site was taken, which needn't be the lowest in the cell. Where hops were searched, it then settled, step by step, into any lower minimum that it reaches with its electrons kept, either over less than 0.2 eV or, if that minimum is no hop away, by a way no higher than its lowest hop. Values are for the settled form unless they say otherwise. A vacancy lies at that O site of the perfect film which is left over when all O are matched to those by the least movement, so it can move while trapped electrons stay on some of the same metals. An ionised one often settles at another site, and its main level then includes that move. Annealing, which wasn't done, would let an ionised one find lower sites and the glass close up further about it, and so raise its levels. Where no other start held two electrons, some moved metals or an O by 1 to 3 Å to make room for them, and how fast such a form arises is unknown. A formation energy has the Fermi level at the conduction edge, counts O from ½O₂ and H from ½H₂ at rest, and has Kumagai and Oba's correction for a charge's images. A level (q/q′) is the Fermi level at which those charges tie. Levels are counted from the same method's conduction edge in the perfect cell, with its atoms at rest, so a negative one is in the gap and a positive one in the band. That edge is at Γ, from a 2×2×2 mesh. Electrons that spread over more than a quarter of the atoms are the band's, and give no value. Atoms' shares and charges, lengths and harmonic wavenumbers are r²SCAN's. A free energy adds the ideal gas and three modes for each atom that comes or goes, and no other change in the film's vibrations or edges. To see whether the glass itself had relaxed, each full shell's form was undone, with any missing O put back in the best of up to 25 holes. A form one hop away wasn't, and may include such a gain. It's the end of one of the lowest few hops, and others may end lower. A metal counts as bonded to O and to H within 2.65 and 2.45 Å for In, 2.15 and 1.95 Å for Si and 2.5 and 2.25 Å for Zn. A bond to O is broken or made if it passes that by 0.15 Å on both sides. Coordinates are in Å from the O, the vacant site, the H or the middle of two H.", "film's_making": "The film is modelled by 6 cubic and periodic cells of 145 atoms, with no surface and no hydrogen of their own. They're fully oxidised (In at +3, Si at +4, Zn at +2), so no cation dopes them, and they have no carriers. A learned potential cooled each from a melt, at 30 K/ps from 1,900 to 700 K, at no pressure. Its cations began mixed at random, and cells so small can't show whether they would separate. r²SCAN relaxed the cells to zero pressure, though a cube keeps a shear stress, mostly of 1 to 2 GPa, and aged them: it put a vacancy (neutral, and +2) or a proton at each O, or a hydride beside each metal atom, relaxed, undid that and relaxed again, and kept forms that were over 0.04 eV lower with no O–O or metal–metal bond. A wider search can still find lower ones. A sputtered or ALD film isn't made so, and its structure may differ.", "known_errors": "A random sample of defects was repeated, across some tens of amorphous oxides of In or Sn with various other cations. At the same structures, 34 r²SCAN levels differed in VASP by 0.03 eV, and 70 formation energies by 0.05 (root mean squares; 2 and 4% of the gap). From each method's conduction edge, 136 levels lay on average 0.53 eV higher in r²SCAN than in the RPA with G₀W₀'s edge, and 0.38 higher in HSE06 (20 and 14% of G₀W₀'s gap). DD-PBE0's and HISS's differed from the RPA's by 2 and 4% of it (root mean squares), though their gaps are 19 and 23% wider. None of those was a one-electron level, or that of a hydroxyl's own search. The following tests are of the same methods in amorphous In–Ga–Zn oxides, and not in this film. At 34 sites r²SCAN's search was repeated with twice the effort and another seed. Of their 60 forms, 49 kept their energy within 0.05 eV. Seven came out lower, by up to 0.4 eV (about 30% of r²SCAN's gap), and four higher, by up to 0.75. Forms in five compositions were relaxed again in cells eight times as large, in r²SCAN at the lower cutoff and with no new search. Some bare vacancies then gave their electrons to the band, and fell by 0.4 to 1.5 eV (30% of r²SCAN's gap or more), so the small cell can hold forms that a film wouldn't. They were all three neutral ones whose filled level lay within 0.3 eV of the conduction edge, three of 13 from there to 0.7, and seven of nine at +1 within 0.6, but none of 13 deeper forms. With electrons kept at the defect, 39 levels moved by 0.05 eV (root mean square; 4% of that gap), and 81 formation energies by 0.06, but 20 others, in which more than five atoms move over 0.5 Å, by 0.18 (15%). Where the ionised vacancy barely stays at its site, how far it settles depends on the search. ", "lab_check": "Nothing that this method gives for defects in this film has been checked against measurements. Against six measured amorphous oxides with Sn or Mg, HSE06's gaps were on average 31% too narrow, and HISS's and DD-PBE0's 12 and 15% off (root mean squares). What follows is of the same method in oxides of In, Ga and Zn alone. We found no measured thermodynamic level or formation energy of this defect in an amorphous film, so those and their trends with composition are unchecked. In crystalline ZnO, each method makes the vacancy deep, with no stable +1 charge, as is observed. Its filled level's depth there was 32% (1.0 eV) less than its absorption peak's energy in HSE06, which misses our bar of 0.8 eV, and 9 to 11% less in DD-PBE0 and HISS. With no bar set, 53 neutral vacancies' filled levels in amorphous InGaZnO₄ were compared with the mean optical depths of states in two sorts of transistor, which were put down to vacancies only by comparison with DFT. On average HSE06's were 17 and 31% too shallow, DD-PBE0's 36 and 13% too deep, and HISS's within 15%. HSE06's gap of amorphous InGaZnO₄ is 21% under measured ones, and DD-PBE0's and HISS's are 8 to 9% over.", "cell": {"atoms": "In30 Si10 Zn20 O85", "side_Å": 12.18, "film's_density_g/cm³": 5.81}, "site": "cell 1, site 135 (SiZn2), an O that was chosen at random, apart from its cell's others", "that_O_in_the_perfect_film": {"its_metals_(and_how_many_O_each_has)": "Si at 1.59 Å (4 O), Zn at 1.94 Å (4 O), Zn at 2.04 Å (4 O)", "Bader_charge_e": -1.54, "electron's_potential_energy_over_the_mean_at_O_eV": -0.1, "atoms_within_3.5_Å_xyz": "O 0.00 0.00 0.00; Si -1.18 0.18 1.05; Zn 0.75 -1.72 -0.48; Zn 1.85 0.70 0.51; O -2.21 1.23 0.35; O -0.64 0.92 2.44; O 2.35 -1.13 0.73; O 1.12 -0.98 -2.29; O -1.89 -1.11 1.70; O 2.38 1.22 -1.47; O 1.70 2.29 1.43; O 0.06 -3.27 0.44; In -1.88 2.35 -1.52; Si 2.17 0.15 -2.72"}, "cell's_gap_eV": {"r²SCAN": 1.55, "HSE06": 2.65, "DD-PBE0": 3.65, "HISS": 3.57, "HSE06, relaxed": 2.72}, "calculated_static_permittivity_in_the_correction": 13.3, "charges": [{"charge": "+2", "starting_structures": "27, of which 18 went to another place or bonding", "has_settled_at_another_O_site": {"its_metals_(and_how_many_O_each_has)": "In at 2.04 Å (6 O), In at 2.05 Å (6 O), In at 2.20 Å (7 O)", "Bader_charge_e": -1.29, "electron's_potential_energy_over_the_mean_at_O_eV": 1.0}, "from_the_chosen_site_Å": 6.59, "film's_change": {"furthest_move": "O by 2.05 Å", "move_over_0.5_Å": "4 O and 1 In", "bonds_broken": "6 In–O and 1 Zn–O", "bonds_made": "5 In–O, 1 Si–O and 1 Zn–O"}, "atoms_within_3.5_Å_xyz": "O 0.31 -1.84 0.81; In 1.35 -1.19 -1.03; In -1.54 -0.69 1.23; O -1.66 1.32 0.86; O -0.83 0.40 -2.26; O 1.05 2.19 -0.82; In -1.00 2.28 -0.96; O -2.43 -1.05 -0.76; Si -1.51 -1.06 -2.10; O 2.92 -0.13 -0.12; O -0.34 -2.18 -2.02; O -0.61 -0.07 3.03; In 1.15 -1.12 2.76; O 1.95 -0.11 -2.79; O 0.68 2.44 2.34", "formation_energy_eV": {"r²SCAN": 2.18, "HSE06": 2.43, "DD-PBE0": 3.36, "HISS": 3.6, "HSE06, relaxed": 2.5}, "of_which_the_images'_correction_in_r²SCAN_eV": 0.38, "formation_energy_at_the_chosen_site,_before_it_settles_eV": {"r²SCAN": 5.77, "HSE06": 6.15, "DD-PBE0": 7.1, "HISS": 7.44, "HSE06, relaxed": 6.19}}, {"charge": "+1", "starting_structures": "3", "trapped_electrons": {"of_the_highest_filled_level": "Si with 3 O has 17% (and gains 0.70 e), Zn with 3 O has 12% (and gains 0.22 e)", "closest_of_those_metals": "Si–Zn at 2.55 Å, against 3.11 in the perfect film"}, "film's_change": {"furthest_move": "Zn by 1.25 Å", "move_over_0.5_Å": "1 Zn and 1 O", "bonds_broken": "1 Zn–O", "bonds_made": "1 Si–O and 2 Zn–O"}, "trapped_electrons'_Kohn–Sham_level_eV": {"r²SCAN": -1.71, "HSE06": -2.62, "DD-PBE0": -3.62, "HISS": -3.51}, "formation_energy_eV": {"r²SCAN": 4.81, "HSE06": 4.94, "DD-PBE0": 5.47, "HISS": 5.87}, "of_which_the_images'_correction_in_r²SCAN_eV": 0.09}, {"charge": "0", "starting_structures": "26", "trapped_electrons": {"of_the_highest_filled_level": "Si with 3 O has 22% (and gains 1.03 e), Zn with 3 O has 21% (and gains 0.40 e)", "closest_of_those_metals": "Si–Zn at 2.31 Å, against 3.11 in the perfect film"}, "film's_change": {"furthest_move": "Zn by 1.20 Å", "move_over_0.5_Å": "2 Zn and 1 O", "bonds_broken": "1 Zn–O", "bonds_made": "1 Si–O and 2 Zn–O"}, "atoms_within_3.5_Å_xyz": "Zn 0.58 -1.17 -0.13; Si -1.05 0.01 1.00; O -1.92 1.21 0.26; O 1.08 -0.88 -2.10; O -0.51 0.80 2.39; O 2.39 -0.93 0.80; O -2.07 -1.02 1.78; O 2.48 1.28 -1.42; O 0.07 -3.13 0.47; Zn 2.84 0.89 1.20; O 1.72 2.38 1.34; In -1.85 2.33 -1.59; Si 2.17 0.20 -2.60", "trapped_electrons'_Kohn–Sham_level_eV": {"r²SCAN": -1.12, "HSE06": -1.87, "DD-PBE0": -2.82, "HISS": -2.56, "HSE06, relaxed": -1.91}, "formation_energy_eV": {"r²SCAN": 3.85, "HSE06": 3.66, "DD-PBE0": 3.75, "HISS": 4.16, "HSE06, relaxed": 3.66}, "a_lower_form_one_hop_away": {"hop": "the vacancy moves", "barrier_in_r²SCAN_eV": 1.72, "formation_energy_eV": {"r²SCAN": 3.4, "HSE06": 3.1, "DD-PBE0": 3.16, "HISS": 3.45, "HSE06, relaxed": 3.09}}}], "level_(+2/0)_from_the_conduction_edge_eV": {"r²SCAN": 0.83, "HSE06": 0.61, "DD-PBE0": 0.19, "HISS": 0.28, "HSE06, relaxed": 0.58}, "that_level_with_the_lower_forms_one_hop_away_eV": {"r²SCAN": 0.61, "HSE06": 0.34, "DD-PBE0": -0.1, "HISS": -0.08, "HSE06, relaxed": 0.3}, "stable_charge_at_the_conduction_edge,_before_any_hop": {"r²SCAN": "+2", "HSE06": "+2", "DD-PBE0": "+2", "HISS": "+2", "HSE06, relaxed": "+2"}, "those_methods_agree_on_it": true, "levels_with_every_charge_at_the_chosen_site_eV": {"(+2/0)": {"r²SCAN": -0.96, "HSE06": -1.25, "DD-PBE0": -1.68, "HISS": -1.64, "HSE06, relaxed": -1.27}, "(+2/+1)": {"r²SCAN": -0.96, "HSE06": -1.21, "DD-PBE0": -1.63, "HISS": -1.58}, "(+1/0)": {"r²SCAN": -0.96, "HSE06": -1.28, "DD-PBE0": -1.73, "HISS": -1.7}}, "correlation_energy_U_there,_the_second_electron's_level_less_the_first's_eV": {"r²SCAN": 0.0, "HSE06": -0.08, "DD-PBE0": -0.1, "HISS": -0.13}, "notes": ["At charge +1, the program warns of unconfirmed_state in r²SCAN, HSE06, DD-PBE0, HISS and relaxed HSE06.", "At charge +1, relaxing in HSE06 led to another structure, with a move of 0.6 Å, so that has no value.", "In DD-PBE0 and HISS, the other charge is the stable one after that hop.", "At charge +2, a plain relaxation, as the O left it, took the vacancy to another site, and lower than its form at the chosen site settled, so it settled from there instead."], "note_on_the_runs": "A run of rough relaxations has up to four, with the time of all and the steps of the longest.", "run_times": ["rough r²SCAN relaxations of a search, in our DFT code, 40 runs (144 to 145 atoms): 72 to 1,509 s each on 4 vCPUs (AMD EPYC, Intel Xeon).", "relaxations with a learned potential, and not DFT, 2 runs (144 atoms): 6 to 15 s each on one shared H100.", "r²SCAN relaxation and single point, in our DFT code, 7 runs (144 to 145 atoms): 111 to 1,253 s each on 8 vCPUs (AMD EPYC, Intel Xeon).", "single points in HSE06, DD-PBE0, HISS, with the search for lower states, in our DFT code, 5 runs (144 to 145 atoms): 36 to 202 s each on one H100.", "HSE06 relaxation and single point, in our DFT code, 5 runs (144 to 145 atoms): 19 to 63 s each on one H100.", "the molecule O₂ in each method, in our DFT code (2 atoms): 42 s on one H200.", "r²SCAN force constants by finite differences, in our DFT code (145 atoms): 136 s on 8 vCPUs (AMD EPYC).", "single points in r²SCAN, HSE06, DD-PBE0, HISS, with the search for lower states, in our DFT code (145 atoms): 98 s on one H100.", "single points in HSE06, with the search for lower states, in our DFT code (145 atoms): 28 s on one H100."]}